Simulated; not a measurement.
{"formula": "La6Bi2ON", "space_group": "Fm-3m", "property": "optical response and colour of a metal", "method": {"name": "r²SCAN+rVV10", "program": "dft", "known_error": "In our tests on 21 metals, its reflectance near 633 nm missed the measured one by 4 percentage points in the median, but by 19 to 28 in copper, TiN and AuAl₂, and in an earlier test by 38 in VN."}, "notes": ["The spectrum is that of independent particles, without local fields or spin–orbit coupling. The free electrons' damping isn't calculated, but taken as 0.1 eV. The transitions between bands are smeared by 0.1 eV, and their lifetimes, which would smooth peaks and dips, are left out.", "A reflectance is a flat surface's at normal incidence, and the colour is that of its mirror reflection in daylight. They and ε are means over polarisations. The film is free-standing and has that mean ε, and the sunlight is AM1.5G. The sphere is far smaller than the wavelength, and a value for a range is a mean over photon energy. The dip is the lowest clear local minimum from 390 to 750 nm, and its place is only rough.", "r²SCAN+rVV10 misplaces the f levels of La, so the transitions from or to them are unreliable.", "The lowest plasmon is taken as the first energy at which ε₁ rises through zero with an ε₂ under 2, or under 5 if that zero is sharp. The strongest peak of energy loss can lie far higher."], "structure": {"cell": {"a": 10.138}, "sites": [["La", "24e", 0.2516, 0, 0], ["Bi", "8c", 0.25, 0.25, 0.25], ["O", "4a", 0, 0, 0], ["N", "4b", 0.5, 0.5, 0.5]], "relaxed_in": "r²SCAN+rVV10", "starting_structure": "a calculated one from the Alexandria database"}, "values": {"unscreened_plasma_energy_of_free_electrons_eV": 4.87, "lowest_plasmon_eV": 7.21, "interband_onset_eV": null, "reflectance_percent": {"450 nm": 35, "550 nm": 32, "633 nm": 38, "650 nm": 40}, "permittivity_at_633_nm": {"ε1": -0.41, "ε2": 7.4}, "dip_in_reflectance": {"wavelength_nm": 520, "reflectance_percent": 20}, "interband_ε2": {"0.5 eV": 39, "0.75 eV": 27, "1 eV": 18, "1.25 eV": 17, "1.5 eV": 9.6, "2 eV": 7.6, "3 eV": 11, "5 eV": 8.3}, "plasmonic_quality_−ε1/ε2_at_633_nm": 0.06, "colour_CIELAB": {"L*": 64, "a*": 17, "b*": -2, "C*": 17}, "sunlight_absorbed_by_an_opaque_piece_percent": 45, "daylight_through_a_10_nm_film_percent": 56, "absorption_of_a_small_sphere_in_water_um2_per_um3": {"400 to 700 nm": 21, "700 to 1350 nm": 9.9}, "mean_interband_ε2_from_800_to_2500_nm": 21}, "ground_state": {"method": "r²SCAN+rVV10", "program": "dft", "energy_above_hull_meV_per_atom": 77, "magnetic_order": "none"}, "notes_on_the_results": {"notes": ["The mean ε₁ first rises through zero at 2.26 eV, but with an ε₂ of 5.2 that is too damped to count as a plasmon. The lowest zero that is sharp, or has little loss, is the plasmon at 7.21 eV.", "Up to 8 eV, the mean ε₂ of the transitions between bands has a local peak of 14 at 3.6 eV. It is already over 1 at 0.3 eV, the lowest energy that is looked at, so no onset is given. A clear window, in which it stays under 1 just above the plasmon, is looked for only where the plasmon lies under 5 eV.", "Between 0.5 and 5 eV, a small sphere of it in water absorbs with its most prominent peak at 2.23 eV, where its cross-section for each volume is 32 μm² per μm³ and ε is −0.39 + 5.6i. By 5 eV that cross-section has risen further, to 61. The sphere's plasmon needs ε₁ near −3.5 and a small ε₂."]}, "run_times": {"this_property": ["r²SCAN+rVV10 single point with independent-particle optics (10 atoms, 6×6×6 k-mesh, 199 bands, k·p interpolation between the k-points): 65 s on 4 vCPUs (AMD EPYC)."]}}